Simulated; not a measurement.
{"material": "amorphous ZrO₂", "defect": "Sb in place of Zr", "method": "These results are calculated by density functional theory, in the hybrid HSE06 unless a key names another functional. The film is modelled by 6 periodic cells, with no surface, which were chosen from 12 for a low energy and a wide gap. First the learned potential PET-MAD-S 1.6 quenched them from the melt at about 70 K/ps, with springs to keep hot anions from pairing. r²SCAN then aged each by keeping whichever of over 100 local disturbances lowered it, and r²SCAN+rVV10 relaxed it to zero stress. Plain r²SCAN then relaxed its atoms once more. Each site is a random Zr atom of a cell. The film only relaxes about the defect, and isn't melted or annealed with it, so an impurity that was there during growth may be bonded otherwise. Our plane-wave PAW DFT code relaxed each charge at fixed volume and spin, first in r²SCAN (500 eV) from distorted starts and from the neighbouring charges' structures, and then in HSE06 (450 eV) from the best of those, at Γ. Spin–orbit coupling and zero-point motion are left out. Charged cells have Kumagai and Oba's correction, and vertical levels that of Gake et al., both in our own code, with the film's dielectric constants from perturbation theory in r²SCAN, at Γ in one to three of its cells.", "known_error": "In our tests, mostly on vacancies, H and main-group guests in oxides and nitrides, a site's thermodynamic level in HSE06 moved by 0.05 eV in VASP at the same structures (root mean square), by 0.2 in a cell four times as large, and by 0.2 with 60% more starts, which moved a mean of six sites by 0.1. Most hardly moved, and a few by 1 eV or more. Those starts moved HSE06's vertical levels by 0.4 eV, and formation energies in both HSE06 and r²SCAN by 0.2, apart from two sites in Si₃N₄. Where we compared them, HSE06's gaps of such cells lay from about 1.5 eV under measured ones (SiO₂ and AlN) to about 1 over (Nb₂O₅), so whether a level near an edge is in a real film's gap isn't settled.", "check_against_measurements": "In HSE06, eleven vertical levels in amorphous oxides were 0.9 eV from measured absorption, photoemission and detrapping energies (root mean square), which misses our bar of 0.6, though an absorption also has the attraction that these leave out. The error in a change was 1.2 eV, against 2.1 for predicting none. HSE06's thermodynamic levels in two silicate glasses failed against redox potentials in melts: under 80% of pairs were in order, and changes were worse than predicting none. A melt compensates each charge and these cells don't, and the errors follow the defect's charge, by about 1 eV for each unit.", "definitions": "A level is the Fermi level at which two relaxed charges are equal in energy, whatever barrier lies between them. A vertical level keeps the atoms of its first charge, and has no attraction between electron and hole. Each method's edges are its own highest filled and lowest empty levels of the same cell with nothing added. They can be tail states, and they and the film's own traps can lie on the miscoordinated atoms that a fast quench leaves. U is the level at which a charge gains an electron less that at which it loses one. It is given only at sites where every carrier is on or beside the defect, and the spin on the Sb changes in both steps with no bond between anions made or broken, so its mean needn't be the difference of the mean levels. A carrier counts as spread if under about half of it lies in a sphere of 15 atoms' volume. So small a cell can't hold a shallow, hydrogen-like state. A state with no unpaired electron is spin-restricted. Each method has its own state of each charge, which is the lowest that it found, except that one with a spread carrier has to be 0.7 eV lower to count, and one with a carrier trapped elsewhere 0.5 eV. Charges that weren't tried can be lower, as the film itself can trap further carriers. A bond is any contact within 0.45 Å of the covalent radii's sum that no third atom bridges at over 80°. Formation energies have the Fermi level at the method's own valence edge, and exchange atoms with rhombohedral Sb and ω-Zr. They leave out what the glass itself gained, where undoing the defect shows a gain. If the Sb held all the change, its formal valence would be the charge plus 4. An atom's spin or share is that in its Voronoi cell.", "charges_tried": ["+1", "0", "−1"], "site": "3 of 6", "place_angstrom": [10.34, 4.45, 6.24], "bonds_of_the_Zr_that_was_there_in_r2scan": "O at 2.04, O at 2.06, O at 2.09, O at 2.10, O at 2.11, O at 2.14 Å", "the_host_cells_atoms_by_number_of_bonds_in_r2scan": {"O": {"2": 2, "3": 44, "4": 26}, "Zr": {"5": 1, "6": 14, "7": 17, "8": 4}}, "structure_before_relaxing_made_from_the_r2scan_host": {"lattice_angstrom": [[10.934, -0.122, 0.162], [-0.114, 11.28, 0.072], [0.161, 0.07, 10.862]], "positions_angstrom": {"O1": [3.13, 9.31, 3.2], "O2": [2.6, 5.38, 9.8], "O3": [5.47, 4.79, 5.38], "O4": [10.8, 6.61, 10.31], "O5": [4.55, 7.03, 3.26], "O6": [2.62, 10.76, 8.12], "O7": [4.6, 0.75, 9.43], "O8": [3.43, 4.46, 2.07], "O9": [6.38, 7.21, 7.99], "O10": [10.29, 1.44, 11.53], "O11": [7.09, 6.42, 3.68], "O12": [6.81, 1.28, 4.74], "O13": [9.45, -0.11, 6.65], "O14": [0.7, 9.49, 3.93], "O15": [7.52, 9.7, 7.96], "O16": [8.4, 7.69, 9.93], "O17": [2.09, 2.19, 8.44], "O18": [2.09, 0.56, 2.9], "O19": [9.95, 2.79, 7.47], "O20": [8.09, 10.7, 4.19], "O21": [4.83, 9.09, 8.9], "O22": [7.8, 10.85, 10.19], "O23": [1.36, 7.56, 6.01], "O24": [4.35, 2.72, 0.36], "O25": [3.5, 4.63, 7.32], "O26": [9.49, 7.07, 3.08], "O27": [10.01, 9.75, 10.71], "O28": [7.24, 2.45, 10.12], "O29": [2.85, 8.97, 0.73], "O30": [9.56, 6.37, 6.43], "O31": [8.59, 5.69, 1.14], "O32": [11.3, 3.45, 9.98], "O33": [6.01, 9.33, 2.89], "O34": [0.92, 5.54, 1.14], "O35": [10.4, 11.09, 2.65], "O36": [4.42, 11.37, 4.52], "O37": [10.81, 5.21, 4.39], "O38": [1.76, 3.09, 3.58], "O39": [4.76, 0.81, 1.92], "O40": [8.69, 3.93, 5.16], "O41": [4.44, 7.04, 6.27], "O42": [0.84, 10.7, 6.16], "O43": [-0.87, 3.77, 2.12], "O44": [10.79, 1.36, 4.8], "O45": [3.03, 5.32, 4.55], "O46": [4.48, 3.01, 3.83], "O47": [6.97, 3.86, 3.37], "O48": [7.43, 1.69, 7.17], "O49": [7.08, 4.29, 7.31], "O50": [3.61, 6.7, 0.73], "O51": [1.58, 7.08, 3.39], "O52": [0.49, 8.33, 1.2], "O53": [8.52, -2.15, 1.88], "O54": [2.6, 1.38, 5.91], "O55": [9.32, 8.7, 5.12], "O56": [7.27, 0.68, 1.59], "O57": [3.28, 9.25, 5.98], "O58": [-0.09, 0.63, 8.6], "O59": [2.0, -0.06, 10.96], "O60": [5.85, 5.12, 1.22], "O61": [8.75, 4.98, 9.45], "O62": [4.89, 2.57, 6.55], "O63": [2.16, 8.43, 9.18], "O64": [5.61, 5.13, 9.49], "O65": [1.75, 2.48, 11.95], "O66": [5.15, 10.12, 0.27], "O67": [11.18, 5.35, 8.0], "O68": [6.61, 9.12, 5.47], "O69": [5.36, 10.92, 7.0], "O70": [6.27, 7.72, 11.27], "O71": [10.48, 8.63, 8.12], "O72": [1.26, 3.57, 6.27], "Zr73": [6.75, 3.14, 5.47], "Zr74": [9.7, 6.71, 8.46], "Zr75": [10.09, 10.6, 4.74], "Zr76": [8.11, 3.04, 8.47], "Zr77": [9.52, 7.8, 0.93], "Zr78": [0.22, 1.96, 2.57], "Zr79": [1.01, 1.56, 10.16], "Zr80": [1.61, 5.07, 3.0], "Zr81": [6.15, 0.06, 3.25], "Zr82": [8.96, -0.27, 1.03], "Zr83": [0.53, 1.47, 6.7], "Zr84": [10.26, 4.59, 0.39], "Zr85": [1.49, 9.95, 1.99], "Zr86": [1.77, 4.26, 8.33], "Zr87": [3.31, 3.48, 5.48], "Zr88": [4.24, 4.82, 10.97], "Zr89": [5.41, 5.53, 7.36], "Zr90": [6.99, 5.89, -0.26], "Zr91": [7.69, 8.39, 3.82], "Zr92": [8.64, 5.02, 3.35], "Zr93": [4.13, 0.97, 7.46], "Zr94": [3.44, 10.21, 9.93], "Zr95": [5.26, 5.06, 3.3], "Zr96": [5.36, 8.72, 6.94], "Zr97": [4.59, 8.38, 1.72], "Zr98": [3.38, 2.28, 2.22], "Zr99": [1.96, 7.23, 10.82], "Zr100": [7.32, 11.15, 6.26], "Zr101": [2.62, 10.86, 4.73], "Zr102": [10.79, 7.36, 4.73], "Zr103": [9.37, 10.25, 8.75], "Zr104": [3.12, 7.51, 4.69], "Zr105": [1.57, 9.12, 7.35], "Zr106": [6.62, 9.15, 9.83], "Zr107": [5.93, 1.19, 10.98], "Sb108": [10.34, 4.45, 6.24]}}, "gap_in_hse06_ev": 5.15, "gap_in_r2scan_ev": 3.99, "levels": [{"charges": "+1/0", "above_valence_edge_in_hse06_ev": 3.79, "below_conduction_edge_in_hse06_ev": 1.36, "above_valence_edge_in_r2scan_ev": 3.0}, {"charges": "0/−1", "above_valence_edge_in_hse06_ev": 2.73, "below_conduction_edge_in_hse06_ev": 2.41, "above_valence_edge_in_r2scan_ev": 2.01}, {"charges": "+1/−1", "above_valence_edge_in_hse06_ev": 3.26, "below_conduction_edge_in_hse06_ev": 1.89, "above_valence_edge_in_r2scan_ev": 2.51}], "vertical_levels": [{"from_charge": "+1", "to_charge": "0", "above_valence_edge_in_hse06_ev": 5.07, "below_conduction_edge_in_hse06_ev": 0.07}, {"from_charge": "0", "to_charge": "+1", "above_valence_edge_in_hse06_ev": 2.2, "below_conduction_edge_in_hse06_ev": 2.94}, {"from_charge": "0", "to_charge": "−1", "above_valence_edge_in_hse06_ev": 4.2, "below_conduction_edge_in_hse06_ev": 0.95}, {"from_charge": "−1", "to_charge": "0", "above_valence_edge_in_hse06_ev": 1.18, "below_conduction_edge_in_hse06_ev": 3.97}], "u_by_charge_in_hse06_ev": {"0": -1.05}, "states_in_hse06": [{"charge": "+1", "unpaired_electrons": 0, "lowest_of_the_charges_tried_at_fermi_levels": "below 3.26 eV", "formation_energy_in_r2scan_ev": 4.91, "correction_included_in_hse06_ev": 0.06, "bonds_of_the_added_Sb": "O at 1.97, O at 1.97, O at 1.98, O at 1.99, O at 2.03, O at 2.04 Å", "unpaired_electrons_tried_in_either_method": [0], "starts": {"HSE06": 1, "r²SCAN": 6}, "largest_force_ev_per_angstrom": 0.031, "relaxed_positions_of_atoms_that_moved_over_0.15_angstrom": {"O30": [9.48, 6.24, 6.49], "O37": [10.87, 5.21, 4.55]}}, {"charge": "0", "unpaired_electrons": 1, "carriers": "on or beside the defect", "formation_energy_in_r2scan_ev": 7.91, "bonds_of_the_added_Sb": "O at 2.01, O at 2.04, O at 2.09, O at 2.12, O at 2.22, O at 2.26 Å", "atoms_with_most_spin": [{"atom": "Sb108", "spin": 0.31}, {"atom": "O72", "spin": 0.13, "from_the_added_atom_angstrom": 2.3, "bonds": "Zr at 2.16, Zr at 2.19, Zr at 2.20, Sb at 2.26 Å"}, {"atom": "O37", "spin": 0.12, "from_the_added_atom_angstrom": 2.1, "bonds": "Sb at 2.12, Zr at 2.15, Zr at 2.16, Zr at 2.33 Å"}, {"atom": "O19", "spin": 0.11, "from_the_added_atom_angstrom": 2.1, "bonds": "Sb at 2.09, Zr at 2.11, Zr at 2.24 Å"}], "unpaired_electrons_tried_in_either_method": [1], "starts": {"HSE06": 1, "r²SCAN": 13}, "largest_force_ev_per_angstrom": 0.047}, {"charge": "−1", "unpaired_electrons": 0, "carriers": "on or beside the defect", "lowest_of_the_charges_tried_at_fermi_levels": "above 3.26 eV", "formation_energy_in_r2scan_ev": 9.92, "correction_included_in_hse06_ev": 0.07, "bonds_of_the_added_Sb": "O at 1.99, O at 2.01, O at 2.04, O at 2.42, O at 2.48 Å", "unpaired_electrons_tried_in_either_method": [0, 2], "starts": {"HSE06": 1, "r²SCAN": 28}, "largest_force_ev_per_angstrom": 0.018, "relaxed_positions_of_atoms_that_moved_over_0.15_angstrom": {"O10": [10.21, 1.39, 11.34], "O19": [10.05, 2.29, 8.05], "O32": [11.46, 3.49, 10.08], "O40": [8.58, 3.99, 4.95], "O47": [6.84, 3.88, 3.28], "O48": [7.51, 1.76, 7.04], "O58": [0.24, 0.22, 8.59], "O67": [11.32, 5.51, 8.09], "Zr92": [8.46, 5.07, 3.21], "Sb108": [10.09, 4.46, 6.19]}}]}